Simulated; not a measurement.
{"material": "amorphous SiO₂/largely crystalline HfO₂ with an oxide layer of 50% Sm and 50% Ti", "family": "dipole layers between amorphous silica and largely crystalline hafnia", "design": {"dopant": "Ti", "codopant": "Sm", "share": 50}, "added_cations_1e14_per_cm2": {"Sm": 3.63, "Ti": 3.63}, "method": "Learned potentials made this structure. NEP89 quenched the two films, and PET-MAD relaxed them, and then, with every mass set to 25 u, melted the middle of the stack at 5000 K, held it at 3200 K for 4.5 ps, cooled it to 1400 K in 9 ps and then to 100 K, and relaxed it. r²SCAN in our DFT code at 500 eV (PAW, Γ point, dipole correction) then relaxed it for up to 12 steps, towards 0.12 eV/Å. Atoms tagged 0 stayed where the potentials put them, and those tagged 2 moved as one body. The undoped stacks' and crystalline oxides' values were calculated beforehand in our DFT code, with the same PAW files. A threshold shift is the vacuum step of a blank, which is the same stack with a layer of HfO₂, less this stack's. The learned potential is poor for open 4f shells, so it melted Y in place of Sm, and only the DFT relaxation tells the two apart. There Sm is trivalent, with its 4f electrons held in the core, so their levels are left out of the gap.", "check_against_measurements": "This method missed its check: for six elements, differences between mean shifts were 0.32 V off, where 0.25 was allowed and predicting no change gives 0.44. That supports a large change's direction, and not its size. The other quantities are unchecked. No measured shift was compared for Sm. Measured with Ti alone, in other stacks: about +0.25 V for 1 nm of its oxide (Maeng et al., Applied Physics Letters 96, 082905, 2010).", "limits": "There is no silicon channel, gate metal or fixed charge, and the layer was put at the interface by hand. The potentials have no explicit long-range electrostatics. PET-MAD's energies favour large dipoles more than r²SCAN's do, so it probably exaggerates differences between layers. The slab's free faces can set its gap. The melt's height is fixed by an assumed volume for each oxide, which the added thickness mostly repeats.", "note": "This is one small glass. Its step scatters from glass to glass by 0.6 to 1.2 V, depending on the layer, so only the mean of many is a prediction. A state's shares are as our DFT code divides it among the atoms, and another division would give other shares.", "caution": "Some of these results are doubtful; see the notes after them.", "zero_of_the_shifts": "The blank only adds HfO₂ to HfO₂, which should shift nothing, yet its vacuum step lies 0.26 ± 0.05 V from that of the stack with no layer, for an unknown cause. So the zero of these shifts is unsure by about that much, and those from the blank were mostly more negative than the measured ones. This layer's mean shift is negative from the blank and positive from the stack with no layer, so the calculation doesn't show which way it moves a threshold.", "threshold_shift_of_all_cells_V": {"mean": -0.202, "standard_error": 0.065, "cells": 126, "mean_from_the_stack_with_no_layer": 0.062}, "r2SCAN": {"vacuum_step_hafnia_less_silica_eV": -2.154, "slab_gap_eV": 3.462, "highest_filled_state_shares": {"O": 0.96, "Si": 0.03, "Hf": 0.0, "Sm": 0.01, "Ti": 0.0}, "lowest_empty_state_shares": {"O": 0.19, "Si": 0.0, "Hf": 0.02, "Sm": 0.01, "Ti": 0.77}, "threshold_shift_V": 1.128, "largest_force_left_eV_per_angstrom": 0.114, "dopants": {"Sm": {"effective_coordination_number": 6.12, "oxygen_bond_angstrom": 2.372, "share_of_its_oxygens_on_Si": 0.44, "share_of_its_oxygens_on_Hf": 0.52}, "Ti": {"effective_coordination_number": 4.12, "oxygen_bond_angstrom": 1.85, "share_of_its_oxygens_on_Si": 0.2, "share_of_its_oxygens_on_Hf": 0.53}}, "Si_O_Si_bridges": 43, "oxygens_on_one_Si": 10, "O_O_bonds": 0}, "structure_from_the_learned_potentials": {"cell_angstrom": [10.5, 10.5, 29.0], "elements": "O Si O Si O O O O O O Si O Si O O O O Si O Si O O O Si O O Si O O O O Si Si Si O O Si O Si O O O O O O O Si Si Si O Si O Si Si O Si O O O O Si O Si Si O O O O O O Si O O Hf O O O O O O O Hf O O Hf O O Hf Hf Hf Hf O O O O O Hf O O O O O Hf O Hf Hf Hf O Hf O Hf Hf O O O Hf O Hf Hf O O O O Hf O O O O O O Hf O O Hf O O Hf O O Hf Hf O O O Sm Sm O O O Ti O O O O O O O Ti Sm Ti O O O Sm O Ti", "tags": "1000110001011011010110111001100111110001110011100010011110000100000001001121121222111222111222112121122121211221121121122122122221122211211222111111111111111111111111", "positions_angstrom": [[2.525, 5.429, 10.769], [8.499, 0.38, 6.567], [6.005, 5.307, 8.159], [9.253, 5.872, 7.102], [6.326, 2.376, 12.185], [7.09, 3.545, 9.882], [2.183, 1.842, 8.348], [8.112, 10.235, 8.01], [0.698, 2.908, 6.427], [6.472, 9.063, 9.772], [9.8, 2.844, 7.274], [0.152, 5.617, 9.901], [0.974, 1.849, 9.465], [5.594, 0.103, 7.54], [0.568, 4.828, 12.403], [8.555, 1.574, 11.207], [1.512, 9.627, 8.016], [6.249, 8.871, 11.368], [10.091, 1.973, 8.611], [9.782, 6.968, 9.86], [4.589, 4.124, 10.112], [7.318, 10.379, 5.555], [6.467, 1.061, 9.796], [3.777, 4.634, 11.423], [8.122, 9.775, 15.763], [7.854, 5.862, 6.27], [1.434, 7.113, 6.253], [9.778, 9.878, 12.119], [3.065, 8.685, 9.876], [1.994, 0.681, 5.987], [9.397, 4.352, 7.64], [0.52, 9.602, 11.103], [8.56, 0.405, 12.328], [1.07, 4.719, 10.865], [4.759, 2.273, 16.85], [4.704, 8.925, 11.882], [5.011, 2.874, 6.352], [5.503, 6.865, 6.052], [4.252, 7.87, 6.06], [8.802, 6.889, 11.141], [1.85, 9.241, 11.986], [0.832, 0.488, 10.323], [9.069, 6.907, 8.365], [4.816, 9.271, 5.344], [0.107, 8.369, 10.103], [7.159, 9.975, 12.271], [4.507, 5.264, 14.058], [2.5, 8.381, 8.408], [2.096, 2.129, 6.743], [8.59, 2.023, 6.544], [3.299, 9.556, 11.247], [5.71, 4.23, 5.771], [5.738, 3.947, 9.035], [8.009, 6.579, 12.516], [6.668, 7.525, 12.203], [7.094, 2.192, 10.774], [1.085, 3.174, 10.376], [1.685, 7.072, 7.872], [0.053, 6.23, 6.134], [9.991, 10.393, 6.261], [1.025, 9.971, 6.486], [4.607, 5.597, 12.444], [6.66, 10.376, 8.722], [6.28, 5.552, 6.558], [3.852, 8.416, 7.526], [5.303, 1.534, 5.47], [3.381, 3.003, 6.318], [5.571, 2.79, 7.896], [1.128, 8.597, 5.658], [3.6, 0.611, 11.337], [5.718, 0.02, 5.917], [2.946, 6.941, 5.567], [1.06, 7.511, 19.285], [7.775, 8.994, 17.806], [6.297, 9.034, 21.836], [2.794, 4.554, 18.256], [5.919, 7.988, 18.545], [6.294, 3.787, 21.838], [8.293, 2.299, 16.221], [8.047, 3.461, 23.649], [8.047, 8.712, 23.649], [4.545, 4.901, 22.131], [9.79, 5.08, 17.823], [0.949, 5.091, 19.981], [9.881, 0.955, 19.544], [9.796, 9.035, 21.833], [1.053, 1.018, 23.596], [8.045, 10.15, 22.123], [0.84, 3.698, 18.402], [2.817, 0.867, 19.469], [8.061, 3.808, 17.66], [9.799, 1.06, 21.642], [4.547, 1.018, 23.596], [2.793, 3.788, 21.838], [4.901, 9.08, 15.949], [9.472, 2.67, 18.604], [4.547, 10.149, 22.124], [1.22, 2.196, 19.625], [1.044, 3.459, 23.656], [9.696, 7.65, 17.288], [7.188, 7.583, 16.375], [6.296, 6.311, 21.646], [2.795, 7.565, 23.228], [8.086, 5.138, 19.856], [2.795, 2.312, 23.223], [4.697, 3.698, 18.2], [9.796, 2.314, 23.224], [1.037, 10.206, 19.915], [9.025, 6.452, 15.737], [1.042, 8.712, 23.65], [1.046, 4.899, 22.131], [9.799, 6.503, 19.336], [3.338, 0.939, 14.942], [2.798, 1.065, 21.636], [7.972, 0.174, 19.982], [2.7, 6.215, 19.436], [4.542, 3.459, 23.652], [6.472, 6.37, 19.563], [5.039, 7.295, 16.819], [9.799, 3.784, 21.837], [8.039, 1.022, 23.593], [3.315, 7.236, 17.832], [1.052, 6.271, 23.6], [1.045, 10.151, 22.123], [8.203, 7.72, 19.456], [2.8, 6.315, 21.644], [2.794, 9.039, 21.841], [9.796, 6.31, 21.646], [8.048, 6.27, 23.602], [7.924, 4.816, 15.873], [6.113, 1.028, 19.474], [6.294, 1.061, 21.637], [4.547, 8.708, 23.649], [6.297, 7.562, 23.228], [2.925, 5.174, 14.493], [6.635, 2.878, 18.749], [9.796, 7.567, 23.225], [4.604, 5.389, 19.984], [4.524, 10.318, 20.023], [6.294, 2.313, 23.221], [8.048, 4.9, 22.129], [4.546, 6.268, 23.606], [2.607, 0.126, 17.639], [1.112, 2.696, 14.29], [1.002, 9.103, 17.751], [6.585, 8.779, 14.469], [0.16, 5.533, 15.072], [9.565, 10.248, 17.968], [1.534, 2.729, 16.864], [9.064, 0.759, 15.586], [6.026, 5.308, 17.81], [0.356, 0.286, 15.684], [7.793, 5.048, 12.867], [8.484, 7.332, 13.932], [5.147, 6.513, 14.909], [6.363, 0.065, 17.738], [5.256, 3.848, 14.36], [1.273, 4.531, 14.051], [7.333, 3.368, 14.107], [4.868, 0.561, 16.09], [4.282, 2.309, 19.554], [8.642, 1.151, 13.779], [3.222, 3.419, 12.306], [4.33, 1.768, 13.008], [5.896, 0.682, 14.675], [1.706, 1.552, 15.552]]}, "structure_after_r2SCAN": {"cell_angstrom": [10.5, 10.5, 29.0], "elements": "O Si O Si O O O O O O Si O Si O O O O Si O Si O O O Si O O Si O O O O Si Si Si O O Si O Si O O O O O O O Si Si Si O Si O Si Si O Si O O O O Si O Si Si O O O O O O Si O O Hf O O O O O O O Hf O O Hf O O Hf Hf Hf Hf O O O O O Hf O O O O O Hf O Hf Hf Hf O Hf O Hf Hf O O O Hf O Hf Hf O O O O Hf O O O O O O Hf O O Hf O O Hf O O Hf Hf O O O Sm Sm O O O Ti O O O O O O O Ti Sm Ti O O O Sm O Ti", "tags": "1000110001011011010110111001100111110001110011100010011110000100000001001121121222111222111222112121122121211221121121122122122221122211211222111111111111111111111111", "positions_angstrom": [[2.452, 5.445, 10.613], [8.499, 0.38, 6.567], [6.005, 5.307, 8.159], [9.253, 5.872, 7.102], [6.185, 2.297, 12.114], [7.073, 3.532, 9.898], [2.183, 1.842, 8.348], [8.112, 10.235, 8.01], [0.698, 2.908, 6.427], [6.411, 9.028, 9.691], [9.8, 2.844, 7.274], [0.082, 5.585, 9.832], [0.969, 1.83, 9.455], [5.594, 0.103, 7.54], [0.503, 4.878, 12.315], [8.502, 1.565, 11.272], [1.512, 9.627, 8.016], [6.212, 8.815, 11.272], [10.091, 1.973, 8.611], [9.769, 6.964, 9.848], [4.559, 4.122, 10.074], [7.318, 10.379, 5.555], [6.467, 1.037, 9.793], [3.672, 4.654, 11.31], [7.769, 9.618, 15.636], [7.854, 5.862, 6.27], [1.434, 7.113, 6.253], [9.773, 9.873, 12.129], [3.061, 8.559, 9.89], [1.994, 0.681, 5.987], [9.397, 4.352, 7.64], [0.5, 9.596, 11.103], [8.504, 0.334, 12.337], [1.018, 4.71, 10.786], [4.317, 2.164, 16.636], [4.692, 8.962, 11.896], [5.011, 2.874, 6.352], [5.503, 6.865, 6.052], [4.252, 7.87, 6.06], [8.798, 6.887, 11.132], [1.846, 9.245, 11.972], [0.803, 0.471, 10.311], [9.069, 6.907, 8.365], [4.816, 9.271, 5.344], [0.104, 8.352, 10.112], [7.149, 9.865, 12.179], [4.292, 5.188, 13.956], [2.5, 8.381, 8.408], [2.096, 2.129, 6.743], [8.59, 2.023, 6.544], [3.276, 9.516, 11.186], [5.71, 4.23, 5.771], [5.738, 3.947, 9.035], [7.901, 6.486, 12.41], [6.554, 7.399, 12.008], [7.059, 2.168, 10.771], [1.045, 3.155, 10.363], [1.685, 7.072, 7.872], [0.053, 6.23, 6.134], [9.991, 10.393, 6.261], [1.025, 9.971, 6.486], [4.437, 5.61, 12.376], [6.66, 10.376, 8.722], [6.28, 5.552, 6.558], [3.852, 8.416, 7.526], [5.303, 1.534, 5.47], [3.381, 3.003, 6.318], [5.571, 2.79, 7.896], [1.128, 8.597, 5.658], [3.546, 0.57, 11.09], [5.718, 0.02, 5.917], [2.946, 6.941, 5.567], [0.666, 7.377, 19.162], [7.381, 8.89, 17.638], [5.876, 8.879, 21.591], [2.367, 4.44, 17.986], [5.472, 7.904, 18.391], [5.874, 3.632, 21.592], [8.019, 2.17, 16.174], [7.627, 3.306, 23.403], [7.626, 8.558, 23.404], [4.124, 4.747, 21.886], [9.439, 4.99, 17.613], [0.554, 4.946, 19.76], [9.502, 0.837, 19.308], [9.375, 8.88, 21.588], [0.633, 0.864, 23.351], [7.625, 9.995, 21.878], [0.444, 3.571, 18.16], [2.432, 0.769, 19.244], [7.69, 3.697, 17.556], [9.378, 0.906, 21.397], [4.127, 0.864, 23.35], [2.372, 3.633, 21.593], [4.487, 8.955, 15.81], [9.069, 2.616, 18.556], [4.126, 9.994, 21.879], [0.833, 2.068, 19.384], [0.623, 3.304, 23.411], [9.334, 7.555, 17.166], [6.825, 7.444, 16.291], [5.875, 6.156, 21.401], [2.375, 7.41, 22.983], [7.653, 4.99, 19.58], [2.374, 2.157, 22.978], [4.27, 3.579, 17.952], [9.376, 2.16, 22.979], [0.646, 10.075, 19.651], [8.726, 6.302, 15.646], [0.621, 8.557, 23.405], [0.625, 4.745, 21.886], [9.407, 6.394, 19.137], [3.004, 0.742, 14.747], [2.378, 0.91, 21.391], [7.573, 0.001, 19.714], [2.283, 6.072, 19.209], [4.121, 3.304, 23.407], [6.047, 6.258, 19.336], [4.626, 7.178, 16.676], [9.378, 3.629, 21.592], [7.618, 0.867, 23.348], [2.818, 7.181, 17.612], [0.631, 6.117, 23.355], [0.624, 9.996, 21.878], [7.782, 7.573, 19.261], [2.38, 6.16, 21.398], [2.374, 8.885, 21.596], [9.375, 6.156, 21.401], [7.627, 6.116, 23.356], [7.562, 4.728, 15.802], [5.698, 0.92, 19.25], [5.873, 0.907, 21.392], [4.126, 8.554, 23.404], [5.876, 7.408, 22.983], [2.724, 5.085, 14.462], [6.191, 2.785, 18.537], [9.376, 7.412, 22.98], [4.171, 5.251, 19.765], [4.124, 10.194, 19.789], [5.873, 2.159, 22.976], [7.627, 4.746, 21.883], [4.125, 6.114, 23.36], [2.347, 0.056, 17.406], [0.942, 2.58, 14.029], [0.784, 8.916, 17.476], [6.209, 8.602, 14.274], [-0.142, 5.336, 14.971], [9.186, 10.266, 17.642], [1.004, 2.522, 16.634], [8.796, 0.555, 15.663], [5.496, 5.263, 17.583], [0.099, 0.052, 15.446], [7.7, 4.949, 12.725], [8.262, 7.219, 13.863], [4.908, 6.473, 14.764], [5.958, -0.037, 17.528], [5.052, 3.788, 14.251], [1.077, 4.439, 13.961], [7.202, 3.22, 14.024], [4.496, 0.4, 15.944], [3.871, 2.206, 19.339], [8.468, 1.011, 13.81], [3.054, 3.473, 12.19], [4.106, 1.718, 12.897], [5.579, 0.54, 14.569], [1.377, 1.375, 15.305]]}, "notes_on_the_results": {"known_limit": "Where our DFT code holds a lanthanide's 4f shell in the core, it uses pslibrary's PAW files with an added f projector. That projector was set by agreement with VASP, so a repeat in VASP isn't wholly independent. "}, "run_times": ["melt and quench of 2 cells with the learned potential PET-MAD, 64 runs (166 atoms): 2,433 to 7,972 s each on 4 vCPUs (AMD EPYC, Intel Xeon).", "r²SCAN relaxation in our DFT code, 128 runs (166 atoms): 126 to 1,040 s each on 16 vCPUs (AMD EPYC, Intel Xeon).", "HSE06 single point in our DFT code, 4 runs (166 atoms): 474 to 921 s each on 16 vCPUs (AMD EPYC)."]}